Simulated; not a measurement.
{"material": "amorphous SiO₂/largely crystalline HfO₂ with an oxide layer of 75% Tb and 25% Y", "family": "dipole layers between amorphous silica and largely crystalline hafnia", "design": {"dopant": "Tb", "codopant": "Y", "share": 25}, "added_cations_1e14_per_cm2": {"Tb": 5.44, "Y": 1.81}, "method": "Learned potentials made this structure. NEP89 quenched the two films, and PET-MAD relaxed them, and then, with every mass set to 25 u, melted the middle of the stack at 5000 K, held it at 3200 K for 4.5 ps, cooled it to 1400 K in 9 ps and then to 100 K, and relaxed it. r²SCAN in our DFT code at 500 eV (PAW, Γ point, dipole correction) then relaxed it for up to 12 steps, towards 0.12 eV/Å. Atoms tagged 0 stayed where the potentials put them, and those tagged 2 moved as one body. The undoped stacks' and crystalline oxides' values were calculated beforehand in our DFT code, with the same PAW files. A threshold shift is the vacuum step of a blank, which is the same stack with a layer of HfO₂, less this stack's. The learned potential is poor for open 4f shells, so it melted Y in place of Tb, and only the DFT relaxation tells the two apart. There Tb is trivalent, with its 4f electrons held in the core, so their levels are left out of the gap.", "check_against_measurements": "This method missed its check: for six elements, differences between mean shifts were 0.32 V off, where 0.25 was allowed and predicting no change gives 0.44. That supports a large change's direction, and not its size. The other quantities are unchecked. No measured shift was compared for Tb. Measured with Y alone, in other stacks: −0.14 V for 0.1 nm of its oxide, and −0.22 V for 0.7 nm (Zheng et al., IEEE Transactions on Electron Devices, 2022).", "limits": "There is no silicon channel, gate metal or fixed charge, and the layer was put at the interface by hand. The potentials have no explicit long-range electrostatics. PET-MAD's energies favour large dipoles more than r²SCAN's do, so it probably exaggerates differences between layers. The slab's free faces can set its gap. The melt's height is fixed by an assumed volume for each oxide, which the added thickness mostly repeats.", "note": "This is one small glass. Its step scatters from glass to glass by 0.6 to 1.2 V, depending on the layer, so only the mean of many is a prediction. A state's shares are as our DFT code divides it among the atoms, and another division would give other shares.", "caution": "Some of these results are doubtful; see the notes after them.", "zero_of_the_shifts": "The blank only adds HfO₂ to HfO₂, which should shift nothing, yet its vacuum step lies 0.26 ± 0.05 V from that of the stack with no layer, for an unknown cause. So the zero of these shifts is unsure by about that much, and those from the blank were mostly more negative than the measured ones.", "threshold_shift_of_all_cells_V": {"mean": -0.45, "standard_error": 0.07, "cells": 126, "mean_from_the_stack_with_no_layer": -0.193}, "r2SCAN": {"vacuum_step_hafnia_less_silica_eV": -0.889, "slab_gap_eV": 4.447, "highest_filled_state_shares": {"O": 0.95, "Si": 0.0, "Hf": 0.05, "Tb": 0.0, "Y": 0.0}, "lowest_empty_state_shares": {"O": 0.55, "Si": 0.02, "Hf": 0.33, "Tb": 0.09, "Y": 0.01}, "threshold_shift_V": -0.807, "largest_force_left_eV_per_angstrom": 0.11, "dopants": {"Tb": {"effective_coordination_number": 5.86, "oxygen_bond_angstrom": 2.311, "share_of_its_oxygens_on_Si": 0.38, "share_of_its_oxygens_on_Hf": 0.69}, "Y": {"effective_coordination_number": 4.6, "oxygen_bond_angstrom": 2.209, "share_of_its_oxygens_on_Si": 0.4, "share_of_its_oxygens_on_Hf": 0.6}}, "Si_O_Si_bridges": 40, "oxygens_on_one_Si": 16, "O_O_bonds": 0}, "structure_from_the_learned_potentials": {"cell_angstrom": [10.5, 10.5, 29.0], "elements": "O O O O O Si Si O O O O O O O Si O O Si O O O Si Si Si Si O O Si O O O Si O Si O O O O O O O Si O O O Si O Si O O Si Si O O Si O Si O O Si Si O O O Si O Si O O Si O Si O O O O Hf Hf O Hf Hf O O O O O O O O Hf O O Hf Hf O Hf O Hf Hf O O O Hf O Hf Hf O Hf O Hf O O O O Hf O Hf Hf O Hf O Hf O Hf O O O O O O O O O O O O O O O Hf Hf Hf O O Tb Y O Y O Tb O O O Tb Tb O O O Tb O Tb O O O", "tags": "00010000110000011110000101110100111110010010011010111110110100111001111021121221221111122221212221111121122211212212122211121112221211222121211211111111111111111111", "positions_angstrom": [[8.595, 2.858, 5.139], [7.49, 2.323, 7.449], [4.572, 2.184, 7.733], [4.107, 5.116, 14.82], [8.938, 7.068, 8.39], [7.246, 3.088, 6.04], [4.482, 1.883, 6.144], [7.182, 4.684, 6.322], [7.697, 6.563, 13.224], [2.834, 1.749, 9.487], [0.291, 10.341, 7.803], [3.583, 8.041, 5.687], [9.866, 8.601, 6.097], [5.073, 6.066, 6.251], [10.054, 2.414, 5.741], [8.087, 3.996, 12.649], [9.828, 5.543, 11.675], [4.031, 2.798, 9.168], [6.136, 3.235, 15.108], [5.875, 2.416, 5.46], [7.478, 7.368, 6.289], [3.532, 6.531, 6.291], [8.811, 2.454, 8.371], [2.114, 8.749, 11.54], [6.568, 6.095, 6.826], [8.57, 4.155, 8.949], [1.023, 2.276, 11.143], [4.918, 2.314, 11.92], [2.935, 6.519, 7.812], [1.646, 5.182, 12.471], [10.207, 0.818, 5.403], [3.209, 9.513, 6.274], [4.783, 4.177, 17.788], [9.476, 0.151, 16.889], [8.871, 1.376, 12.085], [3.431, 1.54, 12.08], [9.05, 1.222, 9.3], [2.65, 5.409, 5.477], [6.499, 6.269, 8.446], [3.589, 4.387, 9.394], [4.184, 0.282, 5.899], [2.167, 3.931, 6.018], [1.246, 5.732, 9.822], [8.343, 9.506, 7.916], [10.048, 2.59, 7.351], [7.982, 5.769, 9.089], [5.174, 2.597, 10.346], [9.527, 10.202, 8.813], [7.616, 5.955, 10.658], [0.786, 3.398, 5.315], [4.718, 3.681, 14.373], [2.234, 1.305, 10.922], [9.639, 9.668, 10.348], [2.914, 8.146, 10.239], [0.855, 6.069, 11.384], [2.064, 4.099, 7.653], [3.902, 9.025, 9.3], [1.728, 10.269, 11.094], [1.741, 9.798, 5.679], [8.203, 5.517, 12.11], [8.673, 8.107, 7.121], [3.147, 9.31, 7.877], [0.898, 7.655, 11.697], [2.852, 8.784, 12.96], [8.604, 10.41, 11.443], [3.262, 2.797, 5.614], [2.335, 5.307, 8.723], [7.178, 10.273, 10.606], [5.445, 8.419, 9.418], [5.811, 9.446, 10.692], [4.852, 3.713, 12.753], [0.245, 10.005, 6.213], [3.9, 2.813, 23.794], [5.135, 2.91, 20.221], [2.993, 1.468, 18.715], [1.458, 2.812, 23.855], [6.722, 3.762, 17.07], [2.607, 4.562, 23.429], [9.108, 8.061, 21.841], [8.898, 0.955, 19.733], [0.019, 6.311, 22.331], [9.148, 9.817, 23.791], [7.024, 0.706, 19.284], [2.212, 4.071, 19.403], [0.124, 6.146, 20.112], [1.828, 5.052, 16.495], [2.608, 8.989, 18.703], [9.148, 2.816, 23.793], [6.706, 2.814, 23.848], [2.606, 1.062, 23.428], [6.387, 1.064, 22.03], [8.49, 6.241, 18.566], [7.853, 4.563, 23.422], [4.146, 4.61, 19.681], [1.458, 9.81, 23.854], [0.021, 2.813, 22.325], [9.11, 1.07, 21.837], [1.208, 2.453, 18.753], [5.034, 1.106, 19.416], [5.266, 8.169, 17.839], [5.833, 9.633, 14.812], [7.65, 3.476, 18.873], [2.607, 8.06, 23.431], [5.01, 9.781, 20.208], [0.049, 3.776, 15.924], [5.269, 6.314, 22.321], [6.383, 4.564, 22.031], [7.854, 8.063, 23.423], [1.518, 2.441, 16.771], [3.404, 1.634, 16.607], [3.86, 1.064, 21.843], [0.288, 9.977, 16.284], [6.707, 6.314, 23.846], [3.9, 9.816, 23.8], [1.344, 5.764, 18.295], [3.858, 8.068, 21.844], [4.188, 8.08, 19.527], [7.856, 1.064, 23.42], [1.135, 1.063, 22.039], [0.022, 9.811, 22.324], [10.446, 4.199, 18.113], [9.058, 4.622, 19.606], [5.139, 6.296, 20.221], [5.269, 2.813, 22.322], [5.681, 8.875, 12.215], [8.296, 0.716, 15.916], [10.17, 2.688, 20.184], [1.133, 4.564, 22.043], [1.46, 6.311, 23.861], [3.903, 6.314, 23.797], [9.959, 1.33, 17.989], [6.708, 9.814, 23.849], [2.844, 7.569, 15.842], [10.144, 9.966, 20.209], [9.105, 4.57, 21.838], [3.856, 4.568, 21.841], [9.148, 6.313, 23.802], [6.59, 5.64, 16.561], [1.135, 8.058, 22.042], [1.909, 8.948, 16.882], [5.269, 9.815, 22.325], [7.139, 8.445, 13.692], [3.238, 6.333, 18.64], [6.385, 8.065, 22.032], [6.619, 9.706, 16.858], [8.633, 6.347, 16.257], [10.373, 5.556, 14.983], [10.265, 3.313, 12.33], [8.57, 3.928, 16.227], [4.204, 10.34, 13.644], [3.756, 2.424, 14.813], [7.791, 8.175, 15.597], [4.416, 10.288, 10.292], [2.016, 6.072, 14.485], [9.584, 8.017, 19.385], [8.486, 9.468, 12.775], [3.082, 10.382, 15.876], [0.467, 7.475, 17.633], [7.843, 2.08, 14.005], [5.877, 1.342, 12.796], [4.515, 6.261, 16.735], [8.701, 9.615, 17.941], [10.135, 2.648, 14.361], [5.282, 1.225, 17.377]]}, "structure_after_r2SCAN": {"cell_angstrom": [10.5, 10.5, 29.0], "elements": "O O O O O Si Si O O O O O O O Si O O Si O O O Si Si Si Si O O Si O O O Si O Si O O O O O O O Si O O O Si O Si O O Si Si O O Si O Si O O Si Si O O O Si O Si O O Si O Si O O O O Hf Hf O Hf Hf O O O O O O O O Hf O O Hf Hf O Hf O Hf Hf O O O Hf O Hf Hf O Hf O Hf O O O O Hf O Hf Hf O Hf O Hf O Hf O O O O O O O O O O O O O O O Hf Hf Hf O O Tb Y O Y O Tb O O O Tb Tb O O O Tb O Tb O O O", "tags": "00010000110000011110000101110100111110010010011010111110110100111001111021121221221111122221212221111121122211212212122211121112221211222121211211111111111111111111", "positions_angstrom": [[8.595, 2.858, 5.139], [7.49, 2.323, 7.449], [4.572, 2.184, 7.733], [4.206, 5.503, 14.482], [8.938, 7.068, 8.39], [7.246, 3.088, 6.04], [4.482, 1.883, 6.144], [7.182, 4.684, 6.322], [7.759, 6.605, 13.242], [2.833, 1.7, 9.472], [0.291, 10.341, 7.803], [3.583, 8.041, 5.687], [9.866, 8.601, 6.097], [5.073, 6.066, 6.251], [10.054, 2.414, 5.741], [8.008, 4.052, 12.522], [9.772, 5.533, 11.564], [4.013, 2.777, 9.163], [6.056, 3.466, 14.933], [5.875, 2.416, 5.46], [7.478, 7.368, 6.289], [3.532, 6.531, 6.291], [8.811, 2.454, 8.371], [2.084, 8.616, 11.468], [6.568, 6.095, 6.826], [8.562, 4.161, 8.978], [0.921, 2.101, 11.023], [4.882, 2.334, 11.893], [2.935, 6.519, 7.812], [1.64, 5.165, 12.278], [10.207, 0.818, 5.403], [3.209, 9.513, 6.274], [4.816, 4.485, 17.524], [9.428, 0.389, 16.618], [8.775, 1.44, 11.972], [3.382, 1.592, 12.064], [9.038, 1.216, 9.284], [2.65, 5.409, 5.477], [6.499, 6.269, 8.446], [3.556, 4.369, 9.421], [4.184, 0.282, 5.899], [2.167, 3.931, 6.018], [1.147, 5.726, 9.698], [8.343, 9.506, 7.916], [10.048, 2.59, 7.351], [7.977, 5.787, 9.093], [5.163, 2.544, 10.311], [9.527, 10.202, 8.813], [7.574, 6.057, 10.642], [0.786, 3.398, 5.315], [4.68, 3.987, 14.18], [2.228, 1.255, 10.906], [9.659, 9.692, 10.346], [2.896, 8.077, 10.158], [0.783, 6.044, 11.26], [2.064, 4.099, 7.653], [3.898, 8.998, 9.277], [1.835, 10.195, 11.22], [1.741, 9.798, 5.679], [8.178, 5.58, 12.07], [8.673, 8.107, 7.121], [3.147, 9.31, 7.877], [0.784, 7.637, 11.546], [2.822, 8.4, 12.884], [8.577, 10.45, 11.388], [3.262, 2.797, 5.614], [2.335, 5.307, 8.723], [7.168, 10.27, 10.528], [5.448, 8.434, 9.317], [5.822, 9.419, 10.613], [4.863, 3.802, 12.58], [0.245, 10.005, 6.213], [3.84, 3.077, 23.479], [5.078, 3.161, 19.909], [2.94, 1.707, 18.411], [1.398, 3.076, 23.54], [6.735, 4.057, 16.813], [2.548, 4.826, 23.114], [9.048, 8.325, 21.525], [8.823, 1.219, 19.411], [-0.041, 6.575, 22.015], [9.088, 10.081, 23.476], [6.948, 0.923, 18.934], [2.176, 4.314, 19.07], [0.101, 6.385, 19.802], [1.875, 5.281, 16.195], [2.547, 9.25, 18.383], [9.088, 3.08, 23.478], [6.646, 3.078, 23.533], [2.547, 1.325, 23.113], [6.328, 1.328, 21.715], [8.432, 6.457, 18.305], [7.794, 4.827, 23.107], [4.098, 4.872, 19.383], [1.398, 10.074, 23.538], [-0.039, 3.077, 22.01], [9.05, 1.334, 21.522], [1.166, 2.691, 18.458], [4.953, 1.36, 19.108], [5.258, 8.396, 17.644], [5.704, 9.519, 14.696], [7.678, 3.653, 18.594], [2.547, 8.324, 23.116], [4.931, 10.047, 19.909], [0.052, 3.99, 15.61], [5.209, 6.578, 22.005], [6.323, 4.828, 21.716], [7.794, 8.327, 23.108], [1.465, 2.659, 16.494], [3.323, 1.827, 16.287], [3.8, 1.328, 21.528], [0.213, 10.225, 15.958], [6.647, 6.578, 23.531], [3.84, 10.08, 23.485], [1.328, 5.992, 17.958], [3.799, 8.332, 21.528], [4.107, 8.337, 19.264], [7.797, 1.328, 23.105], [1.076, 1.327, 21.724], [-0.037, 10.075, 22.009], [10.408, 4.458, 17.778], [9.054, 4.858, 19.317], [5.091, 6.557, 19.924], [5.21, 3.077, 22.006], [5.693, 8.811, 12.111], [8.202, 0.932, 15.695], [10.136, 2.949, 19.878], [1.074, 4.828, 21.728], [1.4, 6.575, 23.546], [3.843, 6.578, 23.482], [9.915, 1.586, 17.685], [6.648, 10.078, 23.533], [2.834, 7.82, 15.637], [10.097, 10.247, 19.911], [9.045, 4.834, 21.523], [3.796, 4.832, 21.526], [9.088, 6.577, 23.487], [6.634, 5.916, 16.265], [1.076, 8.322, 21.727], [1.822, 9.175, 16.584], [5.209, 10.078, 22.01], [7.146, 8.493, 13.63], [3.188, 6.596, 18.378], [6.325, 8.329, 21.716], [6.575, 9.939, 16.714], [8.707, 6.563, 15.986], [10.402, 5.77, 14.699], [10.176, 3.274, 12.092], [8.557, 4.105, 15.904], [4.122, 10.163, 13.44], [3.573, 2.924, 14.692], [7.904, 8.438, 15.466], [4.383, 10.226, 10.325], [2.077, 6.346, 14.164], [9.542, 8.257, 19.105], [8.48, 9.52, 12.71], [2.99, 10.598, 15.476], [0.392, 7.696, 17.302], [7.755, 2.252, 13.891], [5.805, 1.352, 12.788], [4.54, 6.554, 16.483], [8.684, 9.887, 17.711], [10.12, 2.776, 14.132], [5.176, 1.384, 17.063]]}, "notes_on_the_results": {"known_limit": "Where our DFT code holds a lanthanide's 4f shell in the core, it uses pslibrary's PAW files with an added f projector. That projector was set by agreement with VASP, so a repeat in VASP isn't wholly independent. "}, "run_times": ["melt and quench of 2 cells with the learned potential PET-MAD, 64 runs (164 atoms): 2,499 to 4,549 s each on 4 vCPUs (AMD EPYC, Intel Xeon).", "r²SCAN relaxation in our DFT code, 127 runs (164 atoms): 147 to 1,082 s each on 16 vCPUs (AMD EPYC, Intel Xeon).", "HSE06 single point in our DFT code, 4 runs (164 atoms): 562 to 1,181 s each on 16 vCPUs (AMD EPYC, Intel Xeon)."]}